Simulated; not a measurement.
{"formula": "WO3", "space_group": "P6_3cm", "property": "elastic stiffness", "method": {"name": "r²SCAN, from the stresses under strains of about 1% with the atoms relaxed, at 0 K", "program": "dft", "known_error": "In our tests of r²SCAN on semiconductors and insulators without moments, the bulk modulus was typically 6% from the measured one (167 crystals), and the shear modulus 4%, mostly too high (57)."}, "notes": ["The constants are the independent ones, in Voigt's notation, with x along a and y in the plane of a and b.", "The first three moduli are a polycrystal's, as Hill's means of Reuss's and Voigt's bounds, and they give the sound speeds and the Debye temperature. The hydrostatic bulk modulus is a single crystal's, in the limit of zero pressure. The minimum conductivity is Cahill's estimate of what vibrations alone would carry in the same solid fully disordered, at high temperature, and isn't the crystal's.", "An elastically stable crystal can still have unstable vibrations.", "The values leave out spin–orbit coupling.", "The remaining notes are on the crystal's structure and ground state.", "The gap in r²SCAN is typically 20 to 30% too narrow, by our tests.", "With spin–orbit coupling a gap in r²SCAN is usually too narrow, so it needn't be nearer the real one than the gap without."], "caution": "Some of these results are doubtful; see the notes after them.", "values": {"bulk_modulus_GPa": 124, "shear_modulus_GPa": 56.6, "young_modulus_GPa": 147, "poisson_ratio": 0.3, "elastically_stable": true, "elastic_constants_GPa": {"C11": 213, "C12": 87.2, "C13": 88.5, "C33": 170, "C44": 56.1}, "density_g_per_cm3": 6.37, "hydrostatic_bulk_modulus_GPa": 123, "bulk_modulus_bounds_GPa": [123, 125], "shear_modulus_bounds_GPa": [56.2, 57.0], "universal_anisotropy_index": 0.08, "bulk_over_shear_modulus": 2.19, "young_moduli_along_x_y_z_GPa": [156, 156, 117], "linear_compressibilities_along_x_y_z_per_TPa": [2.31, 2.31, 3.49], "longitudinal_sound_speed_km_per_s": 5.6, "transverse_sound_speed_km_per_s": 2.98, "mean_sound_speed_km_per_s": 3.33, "debye_temperature_K": 401, "minimum_lattice_thermal_conductivity_W_per_m_K": 1.1}, "measured": ["Measured on WO3 (phase not stated): Debye temperature 380 K (1 to 55 K, calorimetric, heat capacity).", "Measured on WO3 (P21/c): bulk modulus 27 GPa.", "Measured on WO3 (P21/c): density 7.16 g/cm³.", "Measured on WO3 (P21/c): density 7.16 g/cm³ (specific gravity)."], "structure": {"cell": {"a": 7.385, "c": 7.674}, "sites": [["W", "6c", 0.471, 0, 0], ["O", "6c", 0.4969, 0, 0.2303], ["O", "12d", 0.2086, 0.4253, 0.4775]], "relaxed_in": "r²SCAN", "starting_structure": "a calculated one from the Materials Project"}, "ground_state": {"method": "r²SCAN", "program": "dft", "energy_above_hull_meV_per_atom": 11, "magnetic_order": "none"}, "notes_on_the_results": {"notes": ["The constants are rough, as the different strains' results disagree by up to 14 GPa.", "The remaining notes are on the crystal's structure and ground state.", "The crystal lies 11 meV per atom above another structure of this formula, a measured one (COD 2106293) in space group P-1."]}, "run_times": {"this_property": ["r²SCAN relaxation in a fixed cell for the elastic constants, 5 runs (24 atoms, 4×4×4 k-mesh): from 15 s (3 steps) to 41 s (9 steps) on 16 vCPUs (AMD EPYC), summing to 1.9 min."]}}